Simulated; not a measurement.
{"title": "Sb(CH₃)₃(g) → Sb(CH₃)₂* + CH₃*, at two bonded surface atoms (bare In and bare P) on InP(110)", "sort": "dissociative adsorption", "process": "epitaxy on InP from the vapour, or its doping, pretreatment or contamination", "equation": "Sb(CH₃)₃(g) → Sb(CH₃)₂* + CH₃*", "surface": "InP(110): unreconstructed, and the face of cleavage rather than the usual one of growth. It is clean. The site is two bonded surface atoms (In and P), which are bare. In the equation, * marks a group on the surface.", "molecules": ["trimethylantimony"], "series": [{"series": "dissociative adsorption, as the reaction changes (crystal: InP; face: (110); cover of the other sites: none; at two bonded surface atoms (bare In and bare P))", "what_changes": "the reaction", "here": "Sb(CH₃)₃(g) → Sb(CH₃)₂* + CH₃*"}, {"series": "dissociative adsorption, as the face changes (reaction: Sb(CH₃)₃(g) → Sb(CH₃)₂* + CH₃*; crystal: InP; cover of the other sites: none)", "what_changes": "the face", "here": "(110), at two bonded surface atoms (bare In and bare P)"}, {"series": "dissociative adsorption, as the crystal changes (reaction: Sb(CH₃)₃(g) → Sb(CH₃)₂* + CH₃*; face: (110); cover of the other sites: none; site: two bonded surface atoms)", "what_changes": "the crystal", "here": "InP, at two bonded surface atoms (bare In and bare P)"}, {"series": "dissociative adsorption, as the site changes (reaction: Sb(CH₃)₃(g) → Sb(CH₃)₂* + CH₃*; crystal: InP; face: (110); cover of the other sites: none)", "what_changes": "the site", "here": "at two bonded surface atoms (bare In and bare P)"}], "method": {"slab": "The slab has 5 atomic layers, and was built at the bulk's r²SCAN+rVV10 lattice constants. Its lowest layer is held, as is the underside's ending of H. The top's reconstruction and cover were chosen, and weren't tested against others. For this record DFT relaxed all but the 24 held atoms of the slab's 72 (In₃₀P₃₀H₁₂), in a periodic cell of 12.49 by 11.77 Å at 90° (1.47 nm²) that is 27.5 Å high. Any DFT that went into making the slab beforehand, as for its lattice constants, was done in our DFT code, another plane-wave PAW code.", "dft": "Plane-wave PAW DFT in VASP 6.6.1, with a cutoff of 500 eV, a 2×2 mesh of k-points shifted from Γ by 0.5 and 0.5 of a step, Gaussian smearing of 0.02 eV and a dipole correction. Each gas is one molecule in a box, at the same cutoff. The PAW datasets are VASP's C_GW_new, H_GW, In_d, P_h and Sb_GW, whose projectors are applied in real space on slabs. Structures were converged on r²SCAN+rVV10's own forces, to 0.03 eV/Å unless a doubt says otherwise, by our optimiser, in which a learned potential only chooses the next point. Each energy is then a single point from a fresh start, with its total moment held at a whole number. Where a closed shell on a slab had orbitals that polarise easily, or a narrow gap, a start with opposed moments was tried too, and a triplet if that won, if the gap was narrow or, in r²SCAN+rVV10, if one atom had filled and empty levels close together. A molecule with a small gap was tried at other total moments. Other methods began from r²SCAN+rVV10's moments, and on a slab kept an open shell's total. The lowest state is given, and that search can miss a lower one. The values in HSE06-D3(BJ), rev-vdW-DF2 and RPBE are such single points on r²SCAN+rVV10's structures, and not those methods' own minima or saddles. RPBE has no dispersion term, so can put a state that dispersion binds, as it does a large adsorbed molecule, far too high. Short launches in RPBE start each run, seed its spins, and print the charges of r²SCAN+rVV10's orbitals, which they then hold still. Their energies and forces, of which VASP can warn, aren't used.", "search": "Paths were searched with the potential PET-MAD (PET-MAD-S 1.6, learned from r²SCAN without spin), with D3(BJ) added. From 2 choices of reacting atoms it relaxed 108 poses with the bonds half made, tried to climb from 19 of them to saddles, and drove the bonds from 10 other starts, and found 4 paths, repeats included. The choices were of these sorts: Sb(CH₃)₂ goes to the In atom and CH₃ to the P atom; Sb(CH₃)₂ goes to the P atom and CH₃ to the In atom. 2 of the lowest paths were then tried in DFT. The record gives one that runs downhill from the gas if there is one, and otherwise the lowest, preferring those without side reactions. Each saddle has a negative curvature in DFT, and was followed down on both sides. A lower path, or another reaction altogether, may exist. Any barrier between the gas and the path's start wasn't searched for in DFT.", "zero_point_terms": "They are harmonic, from the vibrations of 19 atoms at and around the reacting bonds, with all the others held. Each is for r²SCAN+rVV10's own states, and needn't suit a method whose value is between others. DFT's are from central differences of 0.03 Å, which soften the turning of an X–H, so that a free H₂'s or HF's reads up to about 200i cm⁻¹. "}, "known_errors": ["This sort of step missed our check against measurements. Against 3 measured activation energies of hydrides' and HCl's sticking on Si(001) and Ge(001), with zero-point terms added and the lowest of our mechanisms for each, r²SCAN+rVV10 was off by 0.33 eV on average (98% of their mean size), and too low in each. On the same structures the error was 0.26 eV (77%) in HSE06-D3(BJ), 0.21 eV (62%) in rev-vdW-DF2, 0.19 eV (57%) in RPBE. An apparent activation energy of sticking is only a rough measure of the saddle's energy from the gas. These checks, and any counts of repeated searches, are from calculations in our DFT code, another code. On our DFT code's structures for 81 cases, VASP's barriers and energies differed from that code's by a mean 0.016 eV in r²SCAN+rVV10 (1.4% of their mean size), by 0.009 eV or less in HSE06-D3(BJ) and RPBE (under 1%), and by 0.031 eV in rev-vdW-DF2 (3%). In the 38 quickest of 64 cases that were repeated whole, r²SCAN+rVV10's values differed by a median 0.013 eV (1%). But three of those searches ended with another path or site, and had values up to fourfold, or 1.5 eV, apart.", "In 94 random steps of this kind, a second search with two to four times the tries found a path more than 0.1 eV lower, or one with no barrier, in 6, where barriers averaged 1.0 eV. Six slower ones hadn't ended, and neither search can find a mechanism that wasn't among its routes.", "In our DFT code, a finer k-mesh moved barriers and reaction energies by under 0.01 eV on average (under 1%), and by 0.17 eV at most.", "Energies are electronic ones, extrapolated to no smearing, with no zero-point, thermal or entropy terms and no spin–orbit coupling. They hold for this slab and coverage, and the slab's size wasn't varied for this case."], "doubts": ["Some of these results are doubtful; see the notes after them."], "reacting_bonds": {"site_and_mechanism": "Sb(CH₃)₂ goes to the P atom and CH₃ to the In atom", "bonds_to_form": ["Sb73–P4", "C74–In8"], "bonds_to_break": ["Sb73–C74"]}, "outcome": "One saddle was found on the path.", "values": [{"quantity": "barrier", "definition": "The energy of the saddle less that of the adsorbed complex. The path itself starts 0.72 eV above the latter, and no barrier between those two was calculated.", "eV": {"r²SCAN+rVV10": 1.92, "HSE06-D3(BJ)": 2.0, "rev-vdW-DF2": 1.78, "RPBE": 1.84}, "agreement": "The slab's 3 methods with dispersion span 0.22 eV, or 11% of r²SCAN+rVV10's value.", "zero_point_term_to_add_eV": {"r²SCAN+rVV10": -0.05}}, {"quantity": "saddle's energy from the gas", "definition": "The energy of the saddle less that of the reactants apart. It's negative where the saddle lies below the gas's level.", "eV": {"r²SCAN+rVV10": 0.81, "HSE06-D3(BJ)": 0.64, "rev-vdW-DF2": 0.8, "RPBE": 1.63}, "agreement": "The slab's 3 methods with dispersion agree on the sign, and span 0.17 eV, or 21% of r²SCAN+rVV10's value. RPBE, without dispersion, has the same sign as r²SCAN+rVV10.", "zero_point_term_to_add_eV": {"r²SCAN+rVV10": -0.02}}, {"quantity": "reverse barrier", "definition": "The energy of the saddle less that of the path's end.", "eV": {"r²SCAN+rVV10": 2.05, "HSE06-D3(BJ)": 2.18, "rev-vdW-DF2": 1.94, "RPBE": 1.75}, "agreement": "The slab's 3 methods with dispersion span 0.24 eV, or 12% of r²SCAN+rVV10's value.", "zero_point_term_to_add_eV": {"r²SCAN+rVV10": -0.01}}, {"quantity": "adsorption energy", "definition": "The energy of the adsorbed complex less that of the reactants apart. It's negative where the gas binds, before it reacts. Only places near the reacting sites were searched.", "eV": {"r²SCAN+rVV10": -1.11, "HSE06-D3(BJ)": -1.36, "rev-vdW-DF2": -0.98, "RPBE": -0.21}, "agreement": "The slab's 3 methods with dispersion agree on the sign, and span 0.38 eV, or 34% of r²SCAN+rVV10's value. RPBE, without dispersion, has the same sign as r²SCAN+rVV10.", "zero_point_term_to_add_eV": {"r²SCAN+rVV10": 0.04}}, {"quantity": "reaction energy", "definition": "The energy of the path's end less that of the reactants apart. It's negative where the step releases energy. The product is the minimum in which this path ends, and may not be the lowest.", "eV": {"r²SCAN+rVV10": -1.24, "HSE06-D3(BJ)": -1.54, "rev-vdW-DF2": -1.14, "RPBE": -0.12}, "agreement": "The slab's 3 methods with dispersion agree on the sign, and span 0.40 eV, or 32% of r²SCAN+rVV10's value. RPBE, without dispersion, has the same sign as r²SCAN+rVV10.", "zero_point_term_to_add_eV": {"r²SCAN+rVV10": 0.0}}, {"quantity": "reaction energy to the lowest product found", "definition": "The same equation's energy, to the lowest product of a separate search over sites and conformers, which a learned potential proposed and DFT relaxed. No path to that product was calculated. This case's series take this value. Its route or site, before it relaxed: Sb(CH₃)₂ goes to the P atom and CH₃ to the In atom. In it P4 is bonded to In7, Sb73, In16 and In8; In8 is bonded to C74, P5, P20 and P4; Sb73 is bonded to C82, C78, P4 and In1; C74 is bonded to H77, H76, H75 and In8.", "eV": {"r²SCAN+rVV10": -1.33, "HSE06-D3(BJ)": -1.65, "rev-vdW-DF2": -1.23, "RPBE": -0.25}, "agreement": "The slab's 3 methods with dispersion agree on the sign, and span 0.42 eV, or 32% of r²SCAN+rVV10's value. RPBE, without dispersion, has the same sign as r²SCAN+rVV10."}], "rate_constants": {"about": "log₁₀ of rates in s⁻¹ over one saddle at one site, by harmonic transition-state theory. Each takes its method's energies, and r²SCAN+rVV10's quantum vibrations of the atoms that the zero-point terms cover, with those under 50 cm⁻¹ raised to that. The spread is that of the methods with dispersion. It isn't the whole error, since tunnelling, other paths, anharmonic motion and the other atoms' entropy are left out. None is given where a barrier is too low for the theory, or from a molecule that the method binds by under 3kT. They haven't been checked against measurements, and aren't rates of growth or etching.", "tables": [{"of": "From the gas over the saddle. It's for a free site and an ideal gas at 1 Torr, and holds while adsorbed molecules mostly desorb again. None is given where they would mostly fill the site.", "rates": [{"celsius": 400, "log10_per_second": {"r²SCAN+rVV10": -5.8, "HSE06-D3(BJ)": -4.5, "rev-vdW-DF2": -5.7, "RPBE": -12.0}, "spread_in_decades": 1.3}, {"celsius": 550, "log10_per_second": {"r²SCAN+rVV10": -4.6, "HSE06-D3(BJ)": -3.5, "rev-vdW-DF2": -4.5, "RPBE": -9.6}, "spread_in_decades": 1.1}, {"celsius": 700, "log10_per_second": {"r²SCAN+rVV10": -3.7, "HSE06-D3(BJ)": -2.8, "rev-vdW-DF2": -3.6, "RPBE": -8.0}, "spread_in_decades": 0.9}]}, {"of": "From the adsorbed complex over the saddle. The molecule can desorb instead, so this doesn't rank gases by how readily they react.", "rates": [{"celsius": 400, "log10_per_second": {"r²SCAN+rVV10": -2.1, "HSE06-D3(BJ)": -2.6, "rev-vdW-DF2": -1.0, "RPBE": -1.4}, "spread_in_decades": 1.6}, {"celsius": 550, "log10_per_second": {"r²SCAN+rVV10": 0.5, "HSE06-D3(BJ)": 0.1, "rev-vdW-DF2": 1.4, "RPBE": null}, "spread_in_decades": 1.3}, {"celsius": 700, "log10_per_second": {"r²SCAN+rVV10": 2.3, "HSE06-D3(BJ)": 1.9, "rev-vdW-DF2": 3.0, "RPBE": null}, "spread_in_decades": 1.1}]}, {"of": "Backwards from the path's end over the saddle.", "rates": [{"celsius": 400, "log10_per_second": {"r²SCAN+rVV10": -3.7, "HSE06-D3(BJ)": -4.7, "rev-vdW-DF2": -2.9, "RPBE": -1.4}, "spread_in_decades": 1.8}, {"celsius": 550, "log10_per_second": {"r²SCAN+rVV10": -1.0, "HSE06-D3(BJ)": -1.7, "rev-vdW-DF2": -0.2, "RPBE": 0.9}, "spread_in_decades": 1.5}, {"celsius": 700, "log10_per_second": {"r²SCAN+rVV10": 1.0, "HSE06-D3(BJ)": 0.3, "rev-vdW-DF2": 1.6, "RPBE": 2.6}, "spread_in_decades": 1.3}]}]}, "notes": ["HSE06-D3(BJ)'s exact exchange is on VASP's coarser grid (PRECFOCK = Fast). "], "states": {"about": "All of these are r²SCAN+rVV10's, unless a key names another method. An atom's number is its place in the cell, and a bonded neighbour is any atom within about 1.3 times the sum of the covalent radii, which at a saddle can be a mere contact. Energies count from the surface before the step, with any arriving gas far away. An imaginary wavenumber is from DFT's curvature along a direction that the optimiser's model gave, so its size is roughly a lower limit. A slab's gap and edges are those of the whole thin slab at its k-points, surface states and underside included, so they aren't the material's own. Those points omit Γ, so they can overstate even the slab's gap, and serve only to compare states. Where a molecule has no bound empty level, its LUMO is a state of its box. The dipole is the whole cell's, and is positive where its positive end is on top. Bader's charges are from VASP's smooth valence density, in basins that critic2 found, and in tests lay up to 0.23 e from those of our DFT code (about 6% of Si's, and 10% of H's). ", "in_order": [{"state": "the surface before the step", "is": "a minimum", "bonded_neighbours_Å": {"P4": "In7 2.51, In8 2.51, In16 2.57", "In8": "P5 2.51, P4 2.51, P20 2.52"}, "bader_charges_e": {"P4": -0.79, "In8": 0.84}, "gap_eV": {"r²SCAN+rVV10": 1.96, "HSE06-D3(BJ)": 2.37}, "band_edges_from_the_vacuum_eV": {"r²SCAN+rVV10": {"highest_filled": -5.61, "lowest_empty": -3.66}, "HSE06-D3(BJ)": {"highest_filled": -5.83, "lowest_empty": -3.46}}, "dipole_e_Å": -0.01}, {"state": "the arriving gas", "is": "a molecule of SbC₃H₉", "lengths_Å": {"Sb73–C74": 2.17}, "bonded_neighbours_Å": {"Sb73": "C78 2.17, C82 2.17, C74 2.17", "C74": "H77 1.09, H75 1.09, H76 1.09, Sb73 2.17"}, "bader_charges_e": {"Sb73": 1.02, "C74": -0.29}, "homo_lumo_gap_eV": {"r²SCAN+rVV10": 5.34, "HSE06-D3(BJ)": 5.56}}, {"state": "the adsorbed complex", "is": "a minimum off the path, the lowest that was found with the gas whole, which may lie at another site", "energy_eV": -1.11, "lengths_Å": {"Sb73–C74": 2.15, "Sb73–In8": 2.95, "Sb73–P4": 3.86}, "bonded_neighbours_Å": {"P4": "In7 2.50, In16 2.54, In8 2.55", "In8": "P20 2.53, P5 2.54, P4 2.55, Sb73 2.95", "Sb73": "C82 2.15, C78 2.15, C74 2.15, In8 2.95", "C74": "H77 1.09, H76 1.09, H75 1.09, Sb73 2.15"}, "bader_charges_e": {"P4": -0.84, "In8": 0.82, "Sb73": 1.06, "C74": -0.43, "sum over the atoms from the gas": 0.21}, "gap_eV": {"r²SCAN+rVV10": 1.98, "HSE06-D3(BJ)": 2.4}, "dipole_e_Å": 0.6, "other_bonds_since_the_reactants": "In8–Sb73 formed"}, {"state": "the path's start", "is": "a minimum", "energy_eV": -0.39, "lengths_Å": {"Sb73–P4": 3.99, "C74–In8": 3.07, "Sb73–C74": 2.18}}, {"state": "the saddle", "is": "a saddle", "energy_eV": 0.81, "lengths_Å": {"Sb73–P4": 2.96, "C74–In8": 2.31, "Sb73–C74": 2.87}, "angles_deg": {"C74–Sb73–P4": 73, "Sb73–C74–In8": 77}, "bonded_neighbours_Å": {"P4": "In7 2.49, In16 2.53, In8 2.56, Sb73 2.96", "In8": "C74 2.31, P20 2.54, P5 2.55, P4 2.56, Sb73 3.25", "Sb73": "C82 2.16, C78 2.17, P4 2.96, In8 3.25", "C74": "H76 1.09, H75 1.09, H77 1.10, In8 2.31"}, "bader_charges_e": {"P4": -0.9, "In8": 0.96, "Sb73": 1.09, "C74": -0.27, "sum over the atoms from the gas": 0.07}, "gap_eV": {"r²SCAN+rVV10": 1.43, "HSE06-D3(BJ)": 1.87}, "dipole_e_Å": 0.52}, {"state": "the path's end", "is": "a minimum", "energy_eV": -1.24, "lengths_Å": {"Sb73–P4": 2.54, "C74–In8": 2.17, "Sb73–C74": 4.94}, "bonded_neighbours_Å": {"P4": "Sb73 2.54, In7 2.56, In16 2.58, In8 2.67", "In8": "C74 2.17, P5 2.55, P20 2.57, P4 2.67", "Sb73": "C78 2.16, C82 2.17, P4 2.54", "C74": "H77 1.09, H76 1.09, H75 1.09, In8 2.17"}, "bader_charges_e": {"P4": -0.87, "In8": 1.0, "Sb73": 0.89, "C74": -0.4, "sum over the atoms from the gas": -0.05}, "gap_eV": {"r²SCAN+rVV10": 1.96, "HSE06-D3(BJ)": 2.39}, "dipole_e_Å": 0.38}]}, "structures": {"about": "Positions in Å of the reacting groups and the atoms that hold them, with the vacuum along +z. The slab is periodic in its plane, so two bonded atoms may be printed a cell apart. The minima and saddles are r²SCAN+rVV10's.", "the path's start": "P4 2.08 4.13 15.98; P5 6.26 4.13 15.98; In7 0.01 5.37 15.32; In8 4.18 5.39 15.37; In16 2.08 2.86 13.75; P20 4.17 7.26 13.67; Sb73 4.04 5.63 19.11; C74 4.04 7.33 17.74; H75 3.91 8.25 18.31; H76 4.99 7.41 17.20; H77 3.20 7.27 17.04; C78 5.15 6.75 20.60; H79 5.29 6.15 21.50; H80 6.13 7.00 20.19; H81 4.61 7.67 20.84; C82 2.09 6.15 19.90; H83 1.32 5.85 19.19; H84 1.92 5.61 20.84; H85 2.03 7.22 20.07", "the saddle": "P4 2.07 4.26 15.78; P5 6.27 4.15 15.96; In7 -0.08 5.44 15.29; In8 4.22 5.63 15.61; In16 2.08 2.81 13.71; P20 4.18 7.28 13.68; Sb73 3.59 3.88 18.28; C74 3.78 6.67 17.63; H75 3.03 6.45 18.39; H76 4.70 6.99 18.09; H77 3.33 7.50 17.05; C78 4.85 4.83 19.78; H79 5.02 4.04 20.53; H80 5.81 5.10 19.33; H81 4.39 5.69 20.26; C82 1.79 4.18 19.43; H83 0.96 3.67 18.94; H84 1.96 3.76 20.43; H85 1.56 5.24 19.54", "the path's end": "P4 2.20 4.33 15.66; P5 6.24 4.10 16.00; In7 -0.12 5.36 15.36; In8 4.38 5.85 15.87; In16 2.12 2.85 13.55; P20 4.18 7.23 13.71; Sb73 2.61 2.37 17.22; C74 4.14 7.05 17.66; H75 3.46 6.55 18.36; H76 5.11 7.19 18.14; H77 3.72 8.03 17.40; C78 3.10 3.51 18.99; H79 3.16 2.81 19.83; H80 4.07 3.99 18.85; H81 2.33 4.25 19.17; C82 0.58 1.92 17.81; H83 -0.06 1.85 16.93; H84 0.57 0.97 18.36; H85 0.19 2.72 18.44"}, "notes_on_the_results": {"doubts": ["The path's start lies 0.72 eV above the adsorbed complex. No path up to it was converged, so a higher saddle may lie there. Or a much easier way may start from that complex."]}, "run_times": ["relaxations with the learned potential PET-MAD and D3(BJ) (72 atoms): 23 s on 8 vCPUs (AMD EPYC).", "search for the step's paths with the learned potential PET-MAD and D3(BJ) (85 atoms): 6,232 s on 16 vCPUs (AMD EPYC).", "r²SCAN+rVV10 relaxation in VASP, with the learned potential PET-MAD choosing the steps, 6 runs (72 to 85 atoms): 733 to 1,551 s each on 32 vCPUs (AMD EPYC, Intel Xeon).", "r²SCAN+rVV10 single point in VASP, after a rough start in RPBE, 9 runs (72 to 85 atoms): 461 to 2,894 s each on 32 vCPUs (AMD EPYC, Intel Xeon).", "r²SCAN+rVV10 relaxation of a molecule in VASP, with the learned potential PET-MAD choosing the steps, 2 runs (13 atoms): 214 to 2,487 s each on 8 vCPUs (AMD EPYC, Intel Xeon).", "r²SCAN+rVV10 single point of a molecule in VASP, after a rough start in RPBE (13 atoms): 165 s on 8 vCPUs (AMD EPYC).", "r²SCAN+rVV10 search for saddles and their ends in VASP, with the learned potential PET-MAD choosing the steps (85 atoms): 16,118 s on 32 vCPUs (Intel Xeon).", "rev-vdW-DF2 single point of a molecule in VASP, after a rough start in RPBE (13 atoms): 68 s on 8 vCPUs (AMD EPYC).", "RPBE single point of a molecule in VASP, after a rough start in RPBE (13 atoms): 42 s on 8 vCPUs (AMD EPYC).", "HSE06-D3(BJ) single point of a molecule in VASP, after a rough start in RPBE (13 atoms): 60 s on 8 vCPUs (AMD EPYC).", "rev-vdW-DF2 single point in VASP, after a rough start in RPBE, 5 runs (72 to 85 atoms): 322 to 871 s each on 32 vCPUs (AMD EPYC).", "RPBE single point in VASP, after a rough start in RPBE, 5 runs (72 to 85 atoms): 214 to 645 s each on 32 vCPUs (AMD EPYC, Intel Xeon).", "HSE06-D3(BJ) single point in VASP, after a rough start in RPBE, 5 runs (72 to 85 atoms): 2,267 to 14,345 s each on 32 vCPUs (AMD EPYC, Intel Xeon).", "r²SCAN+rVV10 force constants by finite differences in VASP, 4 runs (72 to 85 atoms): 6,130 to 20,994 s each on 32 vCPUs (AMD EPYC, Intel Xeon).", "r²SCAN+rVV10 force constants by finite differences in VASP (13 atoms): 3,002 s on 8 vCPUs (Intel Xeon).", "search for the lowest product with the learned potential PET-MAD and D3(BJ) (85 atoms): 325 s on 16 vCPUs (AMD EPYC)."]}